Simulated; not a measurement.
{"formula": "ScPtSi", "space_group": "P-6m2", "property": "plasma frequency and Fermi velocity", "method": {"name": "r²SCAN", "program": "The DFT code and BoltzTraP2 26.3.1", "known_error": "In our tests on 28 metals, its plasma frequencies missed the measured ones by 13% in the median and were mostly too high, most of all in the magnets Fe and FeSn, at 1.7 and 2.6 times the measured."}, "notes": ["BoltzTraP2 interpolated the bands from 416 irreducible k-points. The sums over the Fermi surface are at 300 K, without spin–orbit coupling. The plasma frequency is Drude's, unscreened. All electrons are taken to have one mean free path λ, which isn't calculated. Correlations that make electrons heavier are left out."], "caution": "The crystal's structure or ground state is in some doubt; see the notes after the results.", "values": {"plasma_frequency_eV": 4.29, "rms_fermi_velocity_1e5_m_per_s": 5.89, "resistivity_times_mean_free_path_1e-16_ohm_m2": 17.2, "lowest_plasma_frequency_eV": 3.78, "highest_plasma_frequency_eV": 5.17, "resistivity_times_mean_free_path_along_best_axis_1e-16_ohm_m2": 11.9, "resistivity_times_mean_free_path_along_worst_axis_1e-16_ohm_m2": 22.1}, "structure": {"cell": {"a": 4.205, "c": 6.522}, "sites": [["Sc", "1a", 0, 0, 0], ["Sc", "1b", 0, 0, 0.5], ["Pt", "2h", "1/3", "2/3", 0.2397], ["Si", "2i", "2/3", "1/3", 0.2864]], "relaxed_in": "r²SCAN", "starting_structure": "a calculated one from the Alexandria database"}, "ground_state": {"method": "r²SCAN", "program": "dft", "energy_above_hull_meV_per_atom": 76, "magnetic_order": "none"}, "notes_on_the_results": {"notes": ["The plasma frequency is 3.78 eV in the ab plane and 5.17 along c, with a root mean square of 4.29. On their own k-mesh, these sums have 0.34 states per eV and atom at the Fermi level.", "The resistivity times λ is 22.1 × 10⁻¹⁶ Ω m² in the ab plane and 11.9 along c, with a harmonic mean of 17.2.", "The remaining notes are on the crystal's structure and ground state.", "The crystal lies 76 meV per atom above another structure of this formula, one from the Materials Project in space group Pnma."]}, "run_times": {"this_property": ["r²SCAN single point with band energies, 4 runs (6 atoms, 600 k-points): from 15 s (bands at 64 k-points) to 33 s (bands at 320 k-points) on 4 vCPUs (Intel Xeon), summing to 94 s.", "r²SCAN single point with band energies (6 atoms, 600 k-points, bands at 416 k-points): 5 s on 16 vCPUs (AMD EPYC).", "BoltzTraP2, band interpolation and Boltzmann transport, 3 runs (6 atoms, 5 bands): from 8 s (64 irreducible k-points) to 11 s (416 irreducible k-points) on 4 vCPUs (AMD EPYC), summing to 28 s.", "Together these used 9.5 vCPU-minutes."]}}